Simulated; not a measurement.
{"step": "SiHCl3* → SiCl3* + H*", "covered_by": "N(CH3)2*, 6 in the cell, or 3.9 a nm²", "face": "NbSi₂(10-12)", "about": "Part of a network of reactions for the thermal atomic layer deposition of NbSi2 on itself. The slab was cut from the crystal at rev-vdW-DF2's lattice (a = 4.810, c = 6.607 Å), and is 7.6 Å thick, with its lowest 52% of atoms held and Si outermost. In rev-vdW-DF2 it had the lowest surface energy, by only 1 to 3%, of 24 endings of 6 low-index faces that aren't polar, each in its smallest cell, at chemical potentials midway between those of the film's equilibria with its two neighbouring solids. In rev-vdW-DF2's tests of this slab with Cl, CO and an adatom, a finer k-mesh than the energies' moved an energy of adsorption by up to 0.006 eV (0.5%), a wider cell (where the site was the same) by 0.01 eV (1.0%), and more held layers by 0.03 eV (2.5%), where the percentages are of those energies' mean size.", "method": "Plane-wave PAW DFT in our DFT code. rev-vdW-DF2 made the structures and vibrations, from starts that learned potentials proposed, and r²SCAN+rVV10, optB88-vdW and RPBE are single points on those structures. optB88-vdW is close kin to rev-vdW-DF2, so their agreement shows little. RPBE has no dispersion, so it binds large fragments too weakly, to the slab and to each other. A star marks what is adsorbed. Energies are electronic, with no zero-point energy unless they say so. PET-MAD ran with D3 dispersion. The slab is Nb27Si60, with its lowest 45 atoms held, in a cell of 1.53 nm² by 27.5 Å, with a dipole correction. Its k-mesh is 2×2 shifted for structures and 3×3 shifted for energies, which are extrapolated from a Gaussian smearing of 0.2 eV. Each energy had a search for lower electronic states. rev-vdW-DF2's also tested for a magnet, and the other methods have spin only where it found one. In a bond or a structure the slab's atoms are marked (s) and the layer's (l), and z is from the slab's highest atom under the layer alone. Atoms count as bonded within 1.22 times the sum of their covalent radii plus 0.1 Å, and hollows of different stacking aren't told apart. Wavenumbers are with the slab held still, so by the reduced mass the stretch of a bond to one of its atoms is too low, by up to about half where that atom is much the lighter. The layer is held still too, so the stretch of a heavy atom's bond to one of its light atoms can be several times too low. The layer's copies are spectators, and whatever the equation names is added to them. Every structure has that same count, which stay whole on the slab but are arranged anew, and its energy is taken against the layer alone, as its own search arranged it, which needn't be the lowest way. What is added can squeeze the spectators into the rest of a small cell, which can cost more than on a wide face at this coverage. Only a metal atom that is added, bare or in a complex, may bond to spectators, and not if one of its ligands is their like. Any other bond to one counts as another species, and so as another step. Whether such a layer would form, or last at a process's temperature, isn't tested here. Each reactant and product is at its lowest found, in a cell of its own with the whole layer. But SiHCl3* was sought by landing the free molecule, so a lower form may lie behind a barrier. A path may pass through such a form, and the values still count from the given one.", "the_layer_alone_in_rev-vdW-DF2": {"copies_by_their_bonds": {"N to 1 Nb and 1 Si": 3, "N to 1 Si": 3}}, "search": "The learned potential PET-MAD began 18 scans and 40 guesses with the bonds half made, tried tops in 80 further arrangements of the spectators, and refined the lowest. DFT tried 3 of its lowest paths, and a lower one may exist. Moves between sites, of the spectators too, are taken to be faster than the step.", "known_errors": ["Against 15 barriers of small molecules on Ru, Rh, Ir and NiAl, derived from measurements (three are those of functionals that match molecular beams, one of them RPBE), the mean absolute error was 0.41 eV (46% of the mean size) in rev-vdW-DF2, 0.50 (55%) in r²SCAN+rVV10, 0.35 (39%) in optB88-vdW and 0.16 (18%) in RPBE. On average rev-vdW-DF2 put the 7 from the gas 0.56 eV (77%) too low, the 5 splittings on the surface 0.29 eV (31%) too low and the 3 recombinations 0.28 eV (22%) too high. In rev-vdW-DF2, 29 differences between them of over 0.2 eV (0.87 on average) were 58% off, and 86% had the right sign. So rev-vdW-DF2 missed our pass mark (0.2 eV and 25%, with differences under 50% off and 85% right in sign). RPBE met it. Trends between faces are barely tested. No measured case had a halogen, a precursor or a large ligand, or was on Mo or a silicide.", "That check is of clean faces. Among spectators only two values were checked, water's binding among O on Ru and CO's barrier to burning among O on Rh (with 0.44 of a layer, against the measured 0.5), and the mean absolute error was 0.18 eV (20% of the mean size) in rev-vdW-DF2, 0.33 (37%) in r²SCAN+rVV10, 0.18 (21%) in optB88-vdW and 0.27 (30%) in RPBE. These are too few for a pass.", "A lower arrangement may exist. A fragment that is no step's reactant has seldom had such a start.", "Of 161 random states and tops on covered faces, a search twice as long from another seed found one lower by over 0.1 eV for 29 (18%), by 1.12 eV at most, and only a higher one for 25. It found one for 1 of the 2 that had none.", "In 14 random cases with no spin in the narrower cells, VASP's r²SCAN+rVV10 gave the saddles' heights over their two ends within 0.008 eV of this program's on average (1.0% of their mean size), and 0.04 eV at worst."], "outcome": "The top is a saddle that was converged on DFT's forces, with a negative curvature along its mode. DFT relaxations from its two sides gave the structures before and after it. Those could stop at 0.05 eV/Å, so either may be a shelf and no true minimum.", "top_above_the_reactants_eV": {"covered": {"rev-vdW-DF2": 0.89, "r²SCAN+rVV10": 1.05, "optB88-vdW": 0.88, "RPBE": 1.41, "range": "0.53 eV, 50% of their mean size (0.17 eV without RPBE)"}, "clean": {"rev-vdW-DF2": 0.14, "r²SCAN+rVV10": 0.14, "optB88-vdW": 0.21, "RPBE": 0.43}}, "top_above_the_free_molecule_eV": {"covered": {"rev-vdW-DF2": 0.49, "r²SCAN+rVV10": 0.62, "optB88-vdW": 0.33, "RPBE": 1.66, "range": "1.33 eV, 172% of their mean size (0.29 eV without RPBE)", "signs": "agree"}, "clean": {"rev-vdW-DF2": -0.26, "r²SCAN+rVV10": -0.26, "optB88-vdW": -0.3, "RPBE": 0.64}}, "rates": {"about": "By transition-state theory, at kT/h over the highest in free energy of the top and the two sides, with no tunnelling, diffusion or count of equivalent paths. Where two fragments meet, a constant is per site, and is to be multiplied by both coverages. The adsorbate's atoms vibrate harmonically on a rigid slab, with imaginary modes and those under 50 cm⁻¹ raised to that, which understates the entropy of what is loosely bound. They leave out the layer's own vibrations and the entropy of its arrangements. The products apart have no energy here, so no rise to them is counted.", "°C": [200, 300, 400], "forward": {"rev-vdW-DF2_zero_point_change_to_the_top_eV": -0.13, "rev-vdW-DF2_prefactor_over_the_top_at_300_°C_per_s": "1.5e+12", "log10_rate_constant_per_s": {"rev-vdW-DF2": [4.1, 5.5, 6.6], "r²SCAN+rVV10": [2.4, 4.2, 5.4], "optB88-vdW": [4.2, 5.6, 6.7], "RPBE": [-1.5, 1.0, 2.7], "range": [5.7, 4.6, 4.0], "range_without_RPBE": [1.8, 1.4, 1.3]}}, "from_the_gas": {"about": "Of an ideal gas that is trapped at every collision, and then either leaves or takes this step, on 15 sites a nm². It assumes a free way to where the path begins, which may be a ready hole in the layer, so the real chance may be orders of magnitude lower.", "collisions_per_site_and_s_at_10_Pa": [6900.0, 6300.0, 5800.0], "log10_chance_per_collision_if_the_way_in_is_free": {"rev-vdW-DF2": [-8.2, -7.3, -6.6], "r²SCAN+rVV10": [-9.6, -8.4, -7.6], "optB88-vdW": [-6.5, -5.9, -5.4], "RPBE": [-20.7, -17.6, -15.3], "range": [14.2, 11.7, 9.9], "range_without_RPBE": [3.1, 2.5, 2.2]}}}, "in_rev-vdW-DF2": {"apart": {"SiHCl3*": "it lies clear of the slab", "H*": "H to 1 Nb and 1 Si"}, "along_the_path": {"before": {"eV_against_the_top_on_the_structures_mesh": -0.84, "parting_Si2–H3_Å": 1.48, "bonded": "it lies clear of the slab"}, "top": {"eV_against_the_top_on_the_structures_mesh": 0.0, "parting_Si2–H3_Å": 2.23, "bonded": "H to 1 Si"}, "after": {"eV_against_the_top_on_the_structures_mesh": -0.23, "parting_Si2–H3_Å": 3.35, "bonded": "H to 1 Nb and 1 Si"}}, "at_the_top": {"bonds_to_the_slab_Å": {"H3–Si(s)": [1.68]}, "own_bonds_Å": {"Cl1–Si2": 2.15, "Si2–Cl4": 2.15, "Si2–Cl5": 2.15}, "bader_charge_e": -0.87, "bader_charges_e": {"Cl1": -0.73, "Si2": 1.72, "H3": -0.39, "Cl4": -0.73, "Cl5": -0.73}, "work_function_eV": {"the_layer_alone": 3.46, "with_it": 4.64}, "wavenumbers_cm-1": "86i 39 54 63 70 80 151 162 202 323 419 430 442 748 847", "to_the_nearest_spectators_Å": ["Si2–H(l) 2.39", "Si2–H(l) 2.67", "Cl1–H(l) 2.75"], "structure_Å": "Cl1 0.00 0.00 4.03; Si2 0.04 1.95 3.10; H3 0.47 1.89 0.92; Cl4 1.46 2.90 4.40; Cl5 -1.82 2.82 3.75; Si(s) 0.98 2.37 -0.60; H(l) 0.34 4.00 1.92; H(l) 2.45 0.92 2.58; H(l) -2.50 -0.06 2.89"}}, "notes": ["On the clean face, the saddle's mode hardly changes the reacting Si–H distance, so it's mainly another motion, such as a turn, a slide or an approach to the slab.", "In RPBE the reactant lies above the free molecule at this structure, so barriers and rates from that state mean little there."], "doubts": ["Some of these results are doubtful; see the notes after them."], "notes_on_the_results": {"doubts": ["In rev-vdW-DF2 3 of 5 starts of SiHCl3* on the clean face didn't stay as they were. The lowest of those became SiCl3* + H*, 0.62 eV below the given state, which may be short-lived.", "The top, with the layer, moves an atom of the slab by about 0.89 Å, so it doesn't simply lie on the face as that was cut.", "Past the top one product has yet to bond to the surface. DFT didn't follow the rest of the way, so the barrier may be too low."]}, "run_times": ["a search for a fragment's layers with the learned potential PET-MAD (195 atoms): 8,173 s on 16 vCPUs (AMD EPYC).", "anneals by molecular dynamics, and relaxations with a learned potential, and not DFT (141 atoms): 118 s on one shared H100.", "relaxations with a learned potential, and not DFT (141 atoms): 2 s on one shared H100.", "rev-vdW-DF2 relaxation of a slab in our DFT code, 5 runs (141 atoms): 140 to 430 s each on 16 vCPUs (AMD EPYC, Intel Xeon).", "rev-vdW-DF2 single point on a slab in our DFT code, with a search for lower electronic states, 4 runs (141 to 146 atoms): 49 to 735 s each on 16 vCPUs (AMD EPYC, Intel Xeon).", "a search for a fragment's poses with the learned potential PET-MAD (92 atoms): 611 s on 16 vCPUs (AMD EPYC).", "a search for a step's saddles with the learned potential PET-MAD, 2 runs (92 to 146 atoms): 1,451 to 2,900 s each on 16 vCPUs (AMD EPYC, Intel Xeon).", "a search for a fragment's poses among spectators with the learned potential PET-MAD (146 atoms): 916 s on 16 vCPUs (AMD EPYC).", "rev-vdW-DF2 search for a saddle and its ends in our DFT code, with the learned potential PET-MAD choosing the steps (146 atoms): 1,753 s on 16 vCPUs (Intel Xeon).", "r²SCAN+rVV10 single point on a slab in our DFT code, with a search for lower electronic states, 2 runs (141 to 146 atoms): 255 to 295 s each on 16 vCPUs (AMD EPYC, Intel Xeon).", "optB88-vdW single point on a slab in our DFT code, with a search for lower electronic states, 2 runs (141 to 146 atoms): 79 to 217 s each on 16 vCPUs (AMD EPYC, Intel Xeon).", "RPBE single point on a slab in our DFT code, with a search for lower electronic states, 2 runs (141 to 146 atoms): 41 to 99 s each on 16 vCPUs (AMD EPYC, Intel Xeon).", "rev-vdW-DF2 force constants of an adsorbate by finite differences in our DFT code (146 atoms): 752 s on 16 vCPUs (Intel Xeon)."]}